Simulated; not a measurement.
{"formula": "LaCdSbO", "space_group": "P4/nmm", "property": "electric field gradients and quadrupole couplings", "method": {"name": "r²SCAN", "program": "dft", "known_error": "In our tests on 74 crystals, 83 quadrupole couplings of various elements lay typically 10% from the measured ones, and within 25% four times in five, though small ones can be far off."}, "notes": ["The gradients are for atoms at rest. Vzz is the tensor's principal value of largest size. A coupling is the size of eQVzz/h, for the isotope's tabulated quadrupole moment Q (Stone, IAEA, INDC(NDS)-0833, 2021).", "Spin–orbit coupling is left out, which can move the gradients at and beside Sb. In our tests it moved some heavy elements' by next to nothing, and Bi's in Bi₂Se₃ by over half.", "The remaining notes are on the crystal's structure and ground state.", "With spin–orbit coupling a gap in r²SCAN is usually too narrow, so it needn't be nearer the real one than the gap without."], "caution": "The crystal's structure or ground state is in some doubt; see the notes after the results.", "values": {"sites": {"La": {"Vzz_1e21_V_per_m2": 14.7, "asymmetry": 0.0, "isotope": "139La", "quadrupole_coupling_size_MHz": 73.2, "highest_NQR_line_MHz": 15.7}, "Cd": {"Vzz_1e21_V_per_m2": -2.4, "asymmetry": 0.0}, "Sb": {"Vzz_1e21_V_per_m2": 10.8, "asymmetry": 0.0, "Vzz_axis": "along c", "isotope": "121Sb", "quadrupole_coupling_size_MHz": 142, "highest_NQR_line_MHz": 42.5}, "O": {"Vzz_1e21_V_per_m2": -0.39, "asymmetry": 0.0, "isotope": "17O", "quadrupole_coupling_size_MHz": 0.241, "highest_NQR_line_MHz": 0.072}}}, "structure": {"origin_choice": 2, "cell": {"a": 4.348, "c": 9.797}, "sites": [["La", "2c", 0.25, 0.25, 0.3878], ["Cd", "2a", 0.75, 0.25, 0], ["Sb", "2c", 0.25, 0.25, 0.8032], ["O", "2b", 0.75, 0.25, 0.5]], "relaxed_in": "r²SCAN", "starting_structure": "a calculated one, made by putting other elements into a structure from the Materials Project or the Crystallography Open Database and relaxing it with the learned potential PET-OMat"}, "ground_state": {"method": "r²SCAN", "program": "dft", "energy_above_hull_meV_per_atom": 0, "magnetic_order": "none"}, "notes_on_the_results": {"notes": ["By Löwdin's projections, Sb's p orbital along the axis of Vzz holds 1.41 electrons, and the two across it 1.48 each on average. These counts move charge from anions to cations, so they compare only between sites with like neighbours, and to about 0.03 electron. In our tests an imbalance of under 0.2 electron followed the gradient poorly.", "The remaining notes are on the crystal's structure and ground state.", "Without spin–orbit coupling, a narrow gap in r²SCAN of a compound of Sb, Te, Hg or Tl can be too wide as well as too narrow."]}, "run_times": {"this_property": ["r²SCAN single point with electric field gradients (8 atoms, 196 k-points): 8 s on 4 vCPUs (AMD EPYC).", "r²SCAN single point (8 atoms, 196 k-points): 10 s on 4 vCPUs (AMD EPYC).", "Together these used 72 vCPU-seconds."]}}